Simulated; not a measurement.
{"formula": "Cr2TiS4", "space_group": "C2/m", "property": "surface energy and work function", "of": {"face": "(2 0 -1)", "termination": "S, with Cr at 0.24 Å beneath it as cut"}, "method": {"name": "r²SCAN on a slab", "program": "dft", "known_error": "In our r²SCAN tests on four faces of Fe and Ni, work functions were 0.25 to 1.0 eV too low, and Fe's mean surface energy matched measurement; other magnets' are untested."}, "notes": ["The slab was started in the crystal's magnetic order, and no other was tried at the face.", "The surface stress is rough: in our test on one face of a metal, it went from 0.8 to 1.9 N/m with the mesh and the thickness.", "The moments are sizes, for each element's outermost atoms, however deep those lie. Each is within a sphere whose radius is about 0.4 of its atom's shortest bond, so a change in that bond at the face changes the value by that alone.", "The cut breaks 8.8 Cr–S (2.46 Å) bonds per nm², for the two new faces together.", "The slab is bare and stoichiometric. A learned potential (PET-OMat) chose its cut and starting positions, from which r²SCAN relaxed it. A reconstruction may have been missed, and no other thickness was tried.", "The remaining notes are on the crystal's structure and ground state.", "r²SCAN can give a metal moments that are too large, or that the real one lacks, and can choose the wrong order."], "caution": "The crystal's structure or ground state is in some doubt; see the notes after the results.", "structure": {"cell": {"a": 13.012, "b": 3.469, "c": 6.141, "beta": 117.68}, "sites": [["Cr", "4i", 0.2639, 0, 0.2781], ["Ti", "2a", 0, 0, 0], ["S", "4i", 0.1292, 0, 0.4477], ["S", "4i", 0.3649, 0, 0.0245]], "relaxed_in": "r²SCAN", "starting_structure": "a calculated one from the Materials Project", "slab": {"atoms": 14, "thickness_A": 10.8, "surface_cell": {"a": 3.47, "b": 6.78, "gamma": 75.2}}}, "values": {"surface_energy_J_per_m2": 0.49, "work_function_eV": 4.66, "tensile_surface_stress_averaged_over_directions_N_per_m": 0.9, "outer_atoms_move_out_from_slab_middle_A": {"S": -0.02}, "moment_within_spheres_of_topmost_atoms_μB": {"Cr": 3.1, "Ti": 0.94}, "their_moment_within_spheres_in_the_crystal_μB": {"Cr": 2.97, "Ti": 1.08}}, "ground_state": {"method": "r²SCAN", "program": "dft", "energy_above_hull_meV_per_atom": 10, "magnetic_order": "ferromagnetic", "kind_of_order_is_decided_in_this_method": false}, "notes_on_the_results": {"notes": ["The remaining notes are on the crystal's structure and ground state.", "The magnetic order is undecided, since the lowest states are too close to rank with confidence.", "The gap depends on the order: in r²SCAN and on the same k-points, another state, with opposed spins and no net moment, has a gap of 0.24 eV.", "A non-collinear magnetic order, of which none was calculated, is likely to be lower.", "The ground state's bands, in r²SCAN, touch or overlap only slightly, and that functional can close a real gap."]}, "run_times": {"this_property": ["The learned potential PET-OMat, first guess at the structure, which DFT may not use (7 atoms): 11 s on 4 vCPUs (AMD EPYC).", "The learned potential PET-OMat, screening and relaxations of candidate slabs, 3 runs (at most 96 atoms): from 43 s (1 face) to 3.6 min (16 faces) on 16 vCPUs (AMD EPYC), summing to 5.3 min.", "r²SCAN relaxation in a fixed cell, 3 runs (14 atoms, 66 k-points, spin-polarised, cell with vacuum): from 31 s (7 steps) to 63 s (6 steps) on 16 vCPUs (AMD EPYC), summing to 2.3 min.", "r²SCAN single point, 6 runs (spin-polarised): from 25 s to 66 s (both of those: 14 atoms, 144 k-points, cell with vacuum) on 16 vCPUs (AMD EPYC), summing to 4.3 min.", "Together these used 3.2 vCPU-hours.", "These runs were for 3 cuts of its faces together."]}}